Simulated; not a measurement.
{"formula": "BaTm2O4", "space_group": "Pnma", "property": "elastic stiffness", "method": {"name": "r²SCAN, from the stresses under strains of about 1% with the atoms relaxed, at 0 K", "program": "our DFT code", "known_error": "In our tests of r²SCAN on semiconductors and insulators without moments, the bulk modulus was typically 6% from the measured one (167 crystals), and the shear modulus 4%, mostly too high (57)."}, "notes": ["The constants are the independent ones, in Voigt's notation, with x along a and y in the plane of a and b.", "The first three moduli are a polycrystal's, as Hill's means of Reuss's and Voigt's bounds, and they give the sound speeds and the Debye temperature. The hydrostatic bulk modulus is a single crystal's, in the limit of zero pressure. The minimum conductivity is Cahill's estimate of what vibrations alone would carry in the same solid fully disordered, at high temperature, and isn't the crystal's.", "An elastically stable crystal can still have unstable vibrations.", "With 4f held in the core, any softening from those electrons' order or their response to a strain is left out. In our tests on 19 such crystals of trivalent lanthanides, eight of them elements, the bulk modulus was typically 4% from the measured one.", "The remaining notes are on the crystal's structure and ground state.", "Tm is calculated as trivalent, with its 4f electrons held in the core, so their moment and levels are left out. Its PAW file is pslibrary's, regenerated with an added f projector that was set by agreement with VASP.", "Tm's empty 4f level may really lie below the conduction band, and narrow the gap.", "The gap in r²SCAN is usually too narrow, unless a real 4f level lies inside it."], "caution": "The crystal's structure or ground state is in some doubt; see the notes after the results.", "structure": {"cell": {"a": 10.304, "b": 3.39, "c": 11.943}, "sites": [["Ba", "4c", 0.2466, 0.25, 0.1497], ["Tm", "4c", 0.0725, 0.25, 0.3894], ["Tm", "4c", 0.0781, 0.25, 0.892], ["O", "4c", 0.0695, 0.25, 0.5737], ["O", "4c", 0.2908, 0.25, 0.8453], ["O", "4c", 0.3866, 0.25, 0.5176], ["O", "4c", 0.4808, 0.25, 0.2828]], "relaxed_in": "r²SCAN", "starting_structure": "a calculated one from the Materials Project"}, "values": {"bulk_modulus_GPa": 136, "shear_modulus_GPa": 70.6, "young_modulus_GPa": 181, "poisson_ratio": 0.28, "elastically_stable": true, "elastic_constants_GPa": {"C11": 215, "C12": 74.4, "C13": 89.5, "C22": 284, "C23": 91.2, "C33": 222, "C44": 69.1, "C55": 68.9, "C66": 63.5}, "density_g_per_cm3": 8.58, "hydrostatic_bulk_modulus_GPa": 135, "bulk_modulus_bounds_GPa": [135, 137], "shear_modulus_bounds_GPa": [69.9, 71.3], "universal_anisotropy_index": 0.11, "bulk_over_shear_modulus": 1.92, "young_moduli_along_x_y_z_GPa": [173, 239, 170], "linear_compressibilities_along_x_y_z_per_TPa": [2.93, 1.94, 2.53], "longitudinal_sound_speed_km_per_s": 5.18, "transverse_sound_speed_km_per_s": 2.87, "mean_sound_speed_km_per_s": 3.2, "debye_temperature_K": 387, "minimum_lattice_thermal_conductivity_W_per_m_K": 1.0}, "ground_state": {"method": "r²SCAN", "program": "our DFT code", "energy_above_hull_meV_per_atom": 0, "magnetic_order_without_4f_moments": "none"}, "notes_on_the_results": {"notes": ["The remaining notes are on the crystal's structure and ground state.", "Learned potentials relaxed some other structures of this formula and put them higher, and DFT didn't calculate them, so one may still be lower."]}, "run_times": {"this_property": ["Our DFT code, r²SCAN relaxation in a fixed cell for the elastic constants, 7 runs (28 atoms, 60 k-points): from 14 s (4 steps) to 84 s (5 steps) on 16 vCPUs, summing to 4.2 min."]}}